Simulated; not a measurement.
{"formula": "Ba3Hf2O7", "space_group": "I4/mmm", "property": "point defect", "of": {"defect": "Ba on Hf's site"}, "method": {"name": "HSE06 supercell at one k-point, with the atoms held where r²SCAN left them after a search in PBEsol, and corrected for its size", "program": "VASP 6.6.1, with our DFT code for the band gap and the permittivities, and pydefect 0.10.1 for the correction"}, "notes": ["Charges from +4 to −2 were calculated, in a supercell of 108 atoms whose images lie 12.5 Å apart. There, at one mean-value k-point, away from Γ, VASP relaxed 27 defect structures with PBEsol, and then, with r²SCAN, the best at each charge that the defect held. A relaxation stops, often at its first step in the second functional, once it is predicted to gain under 4 meV more in the first or 8 meV in the second, and that gain is counted. One that runs out of steps may have up to 50 meV left. The size correction (after Kumagai and Oba) uses a static permittivity of 22 to 34 by axis.", "The remaining notes are on the crystal's structure and ground state.", "The gap in r²SCAN is typically 20 to 30% too narrow, by our tests."], "caution": "Some of these results are doubtful; see the notes after them.", "values": {"stable_charges": null, "transition_levels": null}, "structure": {"cell": {"a": 4.174, "c": 21.815}, "sites": [["Ba", "2a", 0, 0, 0], ["Ba", "4e", 0, 0, 0.1861], ["Hf", "4e", 0, 0, 0.4032], ["O", "2b", 0, 0, 0.5], ["O", "4e", 0, 0, 0.3078], ["O", "8g", 0, 0.5, 0.0958]], "relaxed_in": "r²SCAN", "starting_structure": "a calculated one from the Materials Project"}, "ground_state": {"method": "r²SCAN", "program": "our DFT code", "energy_above_hull_meV_per_atom": 0, "magnetic_order": "none"}, "notes_on_the_results": {"notes": ["VASP then ran HSE06 on seven of the defect's structures and on the perfect cell, with the atoms held. Those are the states that were stable in r²SCAN or might become so, and the hybrid hasn't tested any other charge. The valence-band top is the perfect cell's highest level, moved by r²SCAN's step from its k-point to the true top, and the gap of 5.2 eV is HSE06's by our DFT code. These values leave out spin–orbit coupling, which narrows the ground state's gap by 0.04 eV.", "Its levels in HSE06 aren't settled, since not every run finished soundly.", "Counting from the valence-band top, the study from r²SCAN's energies, in the same gap, has (+3/+1) at 0.75 eV; (+1/0) at 1.08 eV; (0/−2) at 1.74 eV. Not all of that study's levels are settled.", "These further numbers aren't settled. By HSE06's own states, at +3, +1, 0, −1 and −2, (+3/0) lies 0.92 eV above the valence-band top, the metastable (−1/−2) lies 1.63 eV above the valence-band top and (0/−2) lies 1.81 eV above the valence-band top."], "on_the_method": {"known_error": "This sort of defect wasn't checked systematically, but donors' levels deeper than 0.1 eV were 0.3 eV from measured ones on average, and anion vacancies' 0.5 eV."}}, "run_times": {"this_property": ["Our DFT code, r²SCAN single point (12 atoms, 64 k-points): 14 s on 4 vCPUs (AMD EPYC 7R43).", "Our DFT code, HSE06 single point with band energies (12 atoms, 25 k-points, bands at 5 k-points): 24 s on 16 vCPUs (AMD EPYC).", "Our DFT code, r²SCAN single point with band energies (12 atoms, 147 k-points, bands at 4 k-points): 14 s on 4 vCPUs (Intel Xeon Platinum 8488C).", "Our DFT code, r²SCAN DFPT Γ-point phonons, permittivity and Born charges with their ground state (12 atoms, 64 k-points, further k-points of its own for the field's response): 27 s on 16 vCPUs (Intel Xeon).", "pydefect, finite-size charge corrections, 40 runs: 2 to 7 s each on 4 vCPUs, summing to 2.1 min.", "Its runs, timed or not, include those on the perfect crystal, and the semilocal search for the defect's structures."]}}